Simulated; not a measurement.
{"formula": "FeP3O9", "space_group": "P-1", "property": "orbital make-up of the electronic states", "method": {"name": "r²SCAN+U (U = 2.5 eV on Fe), with Löwdin's projections of the states", "program": "our DFT code", "known_error": "In our tests on eleven compounds of Cr to Ni, VASP's U, which acts on other orbitals than our DFT code's, gave the d states 1 to 9 points more of the valence edge, in one made the lowest empty state another band's, and moved the d states' centre up by up to 0.4 eV and the anion's p down by up to 0.6 in the five where those were compared, while another choice of orbitals often changes a share by 10 to 60% of itself."}, "notes": ["Our DFT code projects the states on free atoms' orbitals, made orthogonal by Löwdin's method, and our own script averages over energy, so counts and shares are approximate.", "A shell's centre is the mean energy of the middle 80% of its filled states, over all its element's atoms, and its marks are the means around their 10% and 90% points. Its count includes its share of the bonds, so a formally empty shell has one too.", "Energies are from the valence-band top, and states are counted down to −12 eV. A shell may have gaps between its marks, so its centre is a mean and needn't be a level. Weight in a distant band can pull a mark far out, and the centre too.", "The U lowers the filled states of the shell that it acts on and raises the empty ones, so these figures depend on its size.", "The shares of the highest filled and the lowest empty state are means over any states that are degenerate with them. Those within 0.3 eV can differ, since a flatter band nearby can outweigh that state.", "The rest of the states lies in shells that aren't named, such as most elements' outer s, or in no orbital, as between the atoms. Most metals' empty p shells aren't projected on, so their neighbours' counts and shares take in part of that weight.", "The remaining notes are on the crystal's structure and ground state.", "In our tests on oxides, the gap in r²SCAN with a U missed measured ones by 0.5 eV on average, and was about as often too wide as too narrow.", "r²SCAN+U can choose the wrong magnetic order, or give one to a crystal that really has none."], "caution": "Some of these results are doubtful; see the notes after them.", "structure": {"cell": {"a": 6.509, "b": 6.937, "c": 7.292, "alpha": 74.26, "beta": 86.77, "gamma": 90.62}, "sites": [["Fe", "2i", 0.1472, 0.0992, 0.1376], ["P", "2i", 0.1295, 0.7584, 0.5473], ["P", "2i", 0.3349, 0.4029, 0.7595], ["P", "2i", 0.3522, 0.9825, 0.7722], ["O", "2i", 0.0579, 0.2372, 0.325], ["O", "2i", 0.1096, 0.8362, 0.3377], ["O", "2i", 0.1695, 0.9373, 0.9193], ["O", "2i", 0.1767, 0.3344, 0.9258], ["O", "2i", 0.2103, 0.5407, 0.5867], ["O", "2i", 0.3093, 0.8886, 0.6033], ["O", "2i", 0.3644, 0.213, 0.6692], ["O", "2i", 0.4463, 0.0881, 0.1534], ["O", "2i", 0.4692, 0.5037, 0.2232]], "relaxed_in": "r²SCAN+U (U = 2.5 eV on Fe)", "starting_structure": "a calculated one from the Alexandria database"}, "values": {"filled_shells": {"Fe 3d": {"electrons_per_atom": 5.6, "centre_eV": -6.25, "lower_mark_eV": -8.1, "upper_mark_eV": -2.4}, "P 3p": {"electrons_per_atom": 1.1, "centre_eV": -6.23, "lower_mark_eV": -10.5, "upper_mark_eV": -2.0}, "O 2p": {"electrons_per_atom": 5.0, "centre_eV": -3.56, "lower_mark_eV": -8.0, "upper_mark_eV": -0.9}}, "shares_within_0.3_eV_of_the_valence_band_top_percent": {"O 2p": 93, "P 3p": 3, "Fe 3d": 2, "the rest": 2}, "shares_within_0.3_eV_of_the_conduction_band_bottom_percent": {"Fe 3d": 89, "O 2p": 9, "P 3p": 1, "the rest": 1}, "shares_of_the_highest_filled_state_percent": {"O 2p": 93, "P 3p": 3, "Fe 3d": 1, "the rest": 2}, "shares_of_the_lowest_empty_state_percent": {"Fe 3d": 90, "O 2p": 7, "P 3p": 1, "the rest": 2}}, "ground_state": {"method": "r²SCAN+U", "program": "our DFT code", "energy_above_hull_meV_per_atom": 59, "magnetic_order": "antiferromagnetic"}, "notes_on_the_results": {"notes": ["What a shell has below the lowest energy that is counted, as in the 2s bands of N, O and F, is left out, so its count can be short. That limit may run through a band here, so the marks and centres of P 3p may depend on it.", "The remaining notes are on the crystal's structure and ground state.", "The crystal lies 59 meV per atom above another structure of this formula, a measured one (COD 1520966) in space group Cc."]}, "run_times": {"this_property": ["Our DFT code, r²SCAN+U single point with density of states (52 atoms, 36 k-points, 288-point k-mesh for the density of states, spin-polarised): 4.5 min on 16 vCPUs (AMD EPYC)."]}}